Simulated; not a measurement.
{"series": "Core levels after a step on AlN(10-10), with one NH₂ on each top Al and one H on each top N: a precursor of Al binds at N–H and loses Me as CH₄", "what_changes": "the rest of the precursor", "about": "These values are gathered from the members' own records, and the series may have further members that aren't given here. A pair of members is compared in the methods that have both. The methods disagree on it if two put it in opposite orders, each by more than any stated margin, and it's otherwise too close to tell if one is within that margin. Signs are counted likewise. A percentage is null where the mean size is within the margin. Agreement between methods doesn't show that they're right.", "quantities": [{"quantity": "Al 2p3/2 binding energy from the clean face's vacuum level, in eV", "methods_and_checks": ["Plane-wave PAW DFT in VASP 6.6.1, as the difference of total energies with and without a core hole, corrected on a surface for the hole's periodic images. Each functional takes the same structure, which r²SCAN+rVV10 in our DFT code relaxed, mostly from a learned potential's proposal. Each element's binding energies are tied to one measured line, so the functionals' agreement on their size shows little, and it's their changes between members that test them. The runs have a frozen core, and on our test molecules r²SCAN's 2p shifts of Al, Si, P and S were on average 6 to 7% larger than all-electron PySCF's, by up to 0.6 eV, and some metals' were off by as large a share or more. A small shift whose initial- and final-state parts nearly cancel can be off by a larger one. A member with unlike atoms of an element gives the sort that its note names. Unless the quantity names an element, that atom can be of another element from one member to the next, as the one that binds comes first. Outside metals each face has its own zero, its vacuum level, so a change of binding energy between faces includes that of their potentials, and spectra wouldn't show it as it stands. Members can differ in their site and coverage, and their own records have the known errors."], "members": [{"member": "AlMe₂(OiPr) monomer", "note": "2p3/2 of Al in C4H10AlO, bonded to O and C, and to 2 N of the surface; its own record has a doubt; its sort is unchecked against measurements", "r²SCAN": 77.58, "HSE06": 77.53, "PBEsol": 77.38}, {"member": "AlMe₂Cl monomer", "note": "2p3/2 of Al in CH3AlCl, bonded to C and Cl, and to 2 N of the surface; its sort is unchecked against measurements", "r²SCAN": 78.03, "HSE06": 77.97, "PBEsol": 77.81}, {"member": "AlMe₃ monomer", "note": "2p3/2 of Al in C2H6Al, bonded to 2 C, and to 2 N of the surface; its own record has a doubt; its sort is unchecked against measurements", "r²SCAN": 77.2, "HSE06": 77.13, "PBEsol": 77.03}], "agreement": {"margin": 0.1, "all methods": {"on_each_member's_sign": {"agree": 3, "disagree": 0}, "on_each_pair's_order": {"agree": 3, "disagree": 0}}, "HSE06 against r²SCAN": {"on_each_member's_sign": {"agree": 3, "disagree": 0}, "on_each_pair's_order": {"agree": 3, "disagree": 0}, "mean_difference": -0.06, "mean_absolute_difference_as_percent_of_the_mean_size": 0.1, "mean_absolute_difference_in_changes_between_members_as_percent_of_their_mean_size": 2.4}, "PBEsol against r²SCAN": {"on_each_member's_sign": {"agree": 3, "disagree": 0}, "on_each_pair's_order": {"agree": 3, "disagree": 0}, "mean_difference": -0.197, "mean_absolute_difference_as_percent_of_the_mean_size": 0.3, "mean_absolute_difference_in_changes_between_members_as_percent_of_their_mean_size": 6.0}}}, {"quantity": "C 1s binding energy from the clean face's vacuum level, in eV", "methods_and_checks": ["Plane-wave PAW DFT in VASP 6.6.1, as the difference of total energies with and without a core hole, corrected on a surface for the hole's periodic images. Each functional takes the same structure, which r²SCAN+rVV10 in our DFT code relaxed, mostly from a learned potential's proposal. Each element's binding energies are tied to one measured line, so the functionals' agreement on their size shows little, and it's their changes between members that test them. The runs have a frozen core, and on our test molecules r²SCAN's 2p shifts of Al, Si, P and S were on average 6 to 7% larger than all-electron PySCF's, by up to 0.6 eV, and some metals' were off by as large a share or more. A small shift whose initial- and final-state parts nearly cancel can be off by a larger one. A member with unlike atoms of an element gives the sort that its note names. Unless the quantity names an element, that atom can be of another element from one member to the next, as the one that binds comes first. Outside metals each face has its own zero, its vacuum level, so a change of binding energy between faces includes that of their potentials, and spectra wouldn't show it as it stands. Members can differ in their site and coverage, and their own records have the known errors."], "members": [{"member": "AlMe₂(OiPr) monomer", "note": "1s of C in C4H10AlO, bonded to 3 H and Al; its own record has a doubt; its sort is unchecked against measurements", "r²SCAN": 287.86, "HSE06": 287.9, "PBEsol": 287.88}, {"member": "AlMe₂Cl monomer", "note": "1s of C in CH3AlCl, bonded to 3 H and Al; its sort is unchecked against measurements", "r²SCAN": 287.86, "HSE06": 287.9, "PBEsol": 287.9}, {"member": "AlMe₃ monomer", "note": "1s of C in C2H6Al, bonded to 3 H and Al; its own record has a doubt; its sort is unchecked against measurements", "r²SCAN": 287.75, "HSE06": 287.78, "PBEsol": 287.78}], "agreement": {"margin": 0.1, "all methods": {"on_each_member's_sign": {"agree": 3, "disagree": 0}, "on_each_pair's_order": {"agree": 1, "disagree": 0, "too_close_to_tell": 2}}, "HSE06 against r²SCAN": {"on_each_member's_sign": {"agree": 3, "disagree": 0}, "on_each_pair's_order": {"agree": 2, "disagree": 0, "too_close_to_tell": 1}, "mean_difference": 0.0367, "mean_absolute_difference_as_percent_of_the_mean_size": 0.0, "mean_absolute_difference_in_changes_between_members_as_percent_of_their_mean_size": null}, "PBEsol against r²SCAN": {"on_each_member's_sign": {"agree": 3, "disagree": 0}, "on_each_pair's_order": {"agree": 1, "disagree": 0, "too_close_to_tell": 2}, "mean_difference": 0.03, "mean_absolute_difference_as_percent_of_the_mean_size": 0.0, "mean_absolute_difference_in_changes_between_members_as_percent_of_their_mean_size": null}}}, {"quantity": "shift from the substrate's own line, of a surface atom that the species has changed, in eV", "methods_and_checks": ["Plane-wave PAW DFT in VASP 6.6.1, as the difference of total energies with and without a core hole, corrected on a surface for the hole's periodic images. Each functional takes the same structure, which r²SCAN+rVV10 in our DFT code relaxed, mostly from a learned potential's proposal. Each element's binding energies are tied to one measured line, so the functionals' agreement on their size shows little, and it's their changes between members that test them. The runs have a frozen core, and on our test molecules r²SCAN's 2p shifts of Al, Si, P and S were on average 6 to 7% larger than all-electron PySCF's, by up to 0.6 eV, and some metals' were off by as large a share or more. A small shift whose initial- and final-state parts nearly cancel can be off by a larger one. A member with unlike atoms of an element gives the sort that its note names. Unless the quantity names an element, that atom can be of another element from one member to the next, as the one that binds comes first. Outside metals each face has its own zero, its vacuum level, so a change of binding energy between faces includes that of their potentials, and spectra wouldn't show it as it stands. Members can differ in their site and coverage, and their own records have the known errors."], "members": [{"member": "AlMe₂(OiPr) monomer", "note": "1s of surface N bonded to 3 Al, and to Al of the species; its own record has a doubt; its sort is unchecked against measurements", "r²SCAN": 0.1, "HSE06": 0.1, "PBEsol": 0.11}, {"member": "AlMe₂Cl monomer", "note": "1s of surface N bonded to 3 Al, and to Al of the species; its sort is unchecked against measurements", "r²SCAN": 0.2, "HSE06": 0.2, "PBEsol": 0.19}, {"member": "AlMe₃ monomer", "note": "1s of surface N bonded to 3 Al, and to Al of the species; its own record has a doubt; its sort is unchecked against measurements", "r²SCAN": 0.04, "HSE06": 0.04, "PBEsol": 0.04}], "agreement": {"margin": 0.1, "all methods": {"on_each_member's_sign": {"agree": 1, "disagree": 0, "too_close_to_tell": 2}, "on_each_pair's_order": {"agree": 1, "disagree": 0, "too_close_to_tell": 2}}, "HSE06 against r²SCAN": {"on_each_member's_sign": {"agree": 1, "disagree": 0, "too_close_to_tell": 2}, "on_each_pair's_order": {"agree": 1, "disagree": 0, "too_close_to_tell": 2}, "mean_difference": 0.0, "mean_absolute_difference_as_percent_of_the_mean_size": 0.0, "mean_absolute_difference_in_changes_between_members_as_percent_of_their_mean_size": 0.0}, "PBEsol against r²SCAN": {"on_each_member's_sign": {"agree": 1, "disagree": 0, "too_close_to_tell": 2}, "on_each_pair's_order": {"agree": 1, "disagree": 0, "too_close_to_tell": 2}, "mean_difference": 0.0, "mean_absolute_difference_as_percent_of_the_mean_size": 5.9, "mean_absolute_difference_in_changes_between_members_as_percent_of_their_mean_size": 12.5}}}]}